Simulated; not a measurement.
{"material": "amorphous Zn₄₆In₃₈Hf₁₆ oxide", "family": "amorphous oxide semiconductors", "design": {"base": "Zn", "second": "In", "second_percent": 38, "third": "Hf", "third_percent": 16, "fourth": null, "fourth_percent": 0}, "nominal_atomic_percent": {"Hf": 6.81, "In": 16.17, "O": 57.45, "Zn": 19.57}, "method": "The learned potential PET-MAD-S 1.6 cooled 6 melts of about 100 atoms (starting temperature 3000 to 3500 K) at 66 to 210 K/ps, with its pressure corrected to DFT's, to 45% of their starting temperature, and then to 300 K in a few ps. r²SCAN+rVV10 then relaxed each glass's atoms and volume at 0 K. Springs kept the hot anions from pairing. So fast a quench leaves more disorder than a real glass has, and the composition may really crystallise or unmix. VASP then calculated the cells in r²SCAN+rVV10 at one k-point, without spin. A cell counts as relaxed if no force is over 0.15 eV/Å. A learned potential proposes how the ions follow a strain or a field, and directions in which it slides are pinned. That can leave one cell's modulus a fifth too high. The moduli are Voigt's averages, an upper bound. Neighbours are counted within 1.32 times the cation's usual distance to its three nearest anions, and their means are over the cations. The mean bond length averages each kind of bond's median. The formation energy is from the elements' crystals and molecules, whose runs had their own cutoff and k-meshes, with no correction. The electrons' responses are plain r²SCAN's. ε∞ is from our DFT code, by perturbation theory on a 3×3×3 mesh, with the cells as VASP had relaxed them. The ions' part of κ is VASP's, with Born charges from a finite field at one k-point. The spectrum is VASP's, of independent electrons on a 3×3×3 mesh, with the empty bands raised by HSE06's shift. Tauc's line is fitted where α is 30,000 to 200,000 per cm, and no gap is given where it ends well below the cells' lowest transitions. The index is at 633 nm, from our DFT code's ε∞, with that spectrum's dispersion.", "check_against_measurements": {"summary": "Against measurements on dense films and bulk glasses of oxides and oxynitrides, this method's mean error, and its root-mean-square error in a change, were: density 1% low and 5% (45 cases); Young's modulus 18% low and 21% (29 cases); index 1% high and 3% (34 cases); dielectric constant κ 3% low and 37% (76 cases); Tauc gap 13% low and 23% (31 cases, and 1 with no value). Over amorphous materials of all sorts, they were 1% high and 2% for 50 bond lengths, and 1% high and 13% for 53 coordination numbers. No formation energy or thermal conductivity was compared. Those cases had ε∞ from VASP's finite field at one k-point, so the index and κ with our DFT code's ε∞ haven't been compared with measurements.", "properties": {"density": {"bar": "met", "least_change_taken_as_resolved": "12%"}, "Young's modulus": {"bar": "missed, with an error in a change of 21% (23% among films), against a bar of 11% and 64% for predicting no change", "least_change_taken_as_resolved": "26%"}, "refractive index": {"bar": "missed, with an error in a change of 4.1% among films, against a bar of 3.5% and 19% for predicting no change", "least_change_taken_as_resolved": "7%"}, "dielectric constant κ": {"bar": "missed, with an error in a change of 37% (45% among films), against a bar of 15% and 90% for predicting no change", "least_change_taken_as_resolved": "57%"}, "mean bond length": {"bar": "missed, with an error in a change of 2.7% among films, against a bar of 2% and 22% for predicting no change", "least_change_taken_as_resolved": "4%"}, "mean coordination number": {"bar": "missed, with an error in a change of 13% (15% among films), against a bar of 10% and 69% for predicting no change", "least_change_taken_as_resolved": "17%"}}}, "density_g_per_cm3": {"mean": 6.96, "standard_error": 0.062, "cells": 5}, "youngs_modulus_gpa": {"mean": 112.206, "standard_error": 3.637, "cells": 5}, "refractive_index": {"mean": 2.135, "standard_error": 0.015, "cells": 3}, "static_dielectric_constant": {"mean": 16.191, "standard_error": 0.74, "cells": 3}, "mean_coordination": {"mean": 5.085, "standard_error": 0.052, "cells": 5}, "mean_bond_length_angstrom": {"mean": 2.08, "standard_error": 0.005, "cells": 5}, "formation_energy_ev_per_atom": {"mean": -2.085, "standard_error": 0.01, "cells": 5}, "reuss_lower_bound_on_youngs_modulus_gpa": 100.922, "neighbours": {"Hf": {"O": {"number": 6.118, "median_distance_angstrom": 2.101}}, "In": {"O": {"number": 5.5, "median_distance_angstrom": 2.149}}, "O": {"Hf": {"number": 0.73, "median_distance_angstrom": 2.101}, "In": {"number": 1.544, "median_distance_angstrom": 2.149}, "Zn": {"number": 1.491, "median_distance_angstrom": 2.0}}, "Zn": {"O": {"number": 4.381, "median_distance_angstrom": 2.0}}}, "notes_on_the_results": {"remarks": ["1 of the 6 melts showed Bragg peaks at first, and ended amorphous only when cooled again, faster.", "Cell 3 gave no relaxation. The relaxation stalled.", "HSE06's highest filled and lowest empty levels at Γ, which may be a defect's, lie 2.83, 2.51, 2.63 eV apart in the cells. It puts the six levels on each side of the gap 1.19 eV further apart, on average, than r²SCAN does.", "No Tauc gap is given, since the fitted line ends below the cells' lowest transitions.", "The cells' own indices are 2.105, 2.153, 2.146, and those cells' mean density is 6.935 g/cm³."]}, "run_times": ["r²SCAN response to a field in our DFT code, 3 runs (96 to 101 atoms): 28 to 39 s each on one H100."]}